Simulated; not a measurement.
{"series": "A molecule breaks one of a surface atom's bonds (the proton's relay: none; the surface: Ge(111), with one H on each top Ge atom; the site: 1; the bond: to *Ge (a back bond); the atom's end groups: F₂; the atom's bonds to the solid: 2; the earlier steps: 1 × HF)", "what_changes": "the etchant", "about": "These values are gathered from the members' own records, and the series may have further members that aren't given here. A pair of members is compared in the methods that have both. The methods disagree on it if two put it in opposite orders, each by more than any stated margin, and it's otherwise too close to tell if one is within that margin. Signs are counted likewise. A percentage is null where the mean size is within the margin. Agreement between methods doesn't show that they're right.", "quantities": [{"quantity": "the barrier from the lowest earlier minimum on the surface to the saddle, in eV", "methods_and_checks": [{"for": ["F₂"], "about": "Plane-wave PAW DFT on slabs in VASP 6.6.1, with no zero-point terms. A learned potential proposed the structures, r²SCAN+rVV10 converged them, and any other method is a single point on those. Where 17 saddles from the same search were set against experiments, mostly for small molecules on silicon and metals, r²SCAN+rVV10's energy from the gas was off by 0.38 eV on average (70% of their mean size), and too low in 16. Against seven measured activation energies of eliminations from silanes, halodisilanes and germanes in the gas, r²SCAN+rVV10 with zero-point terms was off by 0.18 eV on average (8%), and missed our mark on the changes between like reactions (0.28 eV off, or about 100% of their mean size). On those molecules ωB97M-V (7%) and CCSD(T) (5%) met our marks. The highest step of one atom's removal didn't predict the measured activation energies of eight whole etches of Si and SiO₂, and missed our mark. Three of those, all by halogens or their atoms, had a stage for which no path to a stable product was found, and the other five were off by 0.8 eV on average (about 80%). These checks, and any counts of repeated searches, are from calculations in our DFT code, another code. The quickest 26 of 28 steps that were searched afresh in both codes had the same sort of outcome, though in one a search found only a part of the path. Their r²SCAN+rVV10 barriers and other energies differed by a mean 0.018 eV (under 2%), and by at most 0.05 eV but for two reaction energies (0.13 and 0.28 eV), whose searches probably found different products. The other 2 weren't compared. RPBE has no dispersion term, so can put a state that dispersion binds, as it does a large adsorbed molecule, far too high. The methods' agreement is therefore also counted without it."}, {"for": ["HCl", "HF", "H₂O"], "about": "Plane-wave PAW DFT on slabs in VASP 6.6.1, with no zero-point terms. A learned potential proposed the structures, r²SCAN+rVV10 converged them, and any other method is a single point on those. Where 17 saddles from the same search were set against experiments, mostly for small molecules on silicon and metals, r²SCAN+rVV10's energy from the gas was off by 0.38 eV on average (70% of their mean size), and too low in 16. Against seven measured activation energies of eliminations from silanes, halodisilanes and germanes in the gas, r²SCAN+rVV10 with zero-point terms was off by 0.18 eV on average (8%), and missed our mark on the changes between like reactions (0.28 eV off, or about 100% of their mean size). On those molecules ωB97M-V (7%) and CCSD(T) (5%) met our marks. The highest step of one atom's removal didn't predict the measured activation energies of eight whole etches of Si and SiO₂, and missed our mark. Three of those, all by halogens or their atoms, had a stage for which no path to a stable product was found, and the other five were off by 0.8 eV on average (about 80%). These checks, and any counts of repeated searches, are from calculations in our DFT code, another code. The quickest 26 of 28 steps that were searched afresh in both codes had the same sort of outcome, though in one a search found only a part of the path. Their r²SCAN+rVV10 barriers and other energies differed by a mean 0.018 eV (under 2%), and by at most 0.05 eV but for two reaction energies (0.13 and 0.28 eV), whose searches probably found different products. The other 2 weren't compared. RPBE has no dispersion term, so can put a state that dispersion binds, as it does a large adsorbed molecule, far too high. The methods' agreement is therefore also counted without it. A value “on a cluster” is a hybrid's on the slab, corrected to the named method on a cluster that is cut from it, and so isn't independent of that hybrid's."}], "members": [{"member": "F₂", "note": "No path was found. A search for the etchant's first reaction there has a record of its own. In its product one of the etchant's halogens bridges two atoms."}, {"member": "HCl", "r²SCAN+rVV10": 1.6, "HSE06-D3(BJ)": 1.78, "rev-vdW-DF2": 1.54, "RPBE": 1.86, "ωB97M-V on a cluster": 2.04}, {"member": "HF", "r²SCAN+rVV10": 1.6, "HSE06-D3(BJ)": 1.83, "rev-vdW-DF2": 1.57, "RPBE": 1.75, "ωB97M-V on a cluster": 1.95}, {"member": "H₂O", "r²SCAN+rVV10": 1.5, "HSE06-D3(BJ)": 1.62, "rev-vdW-DF2": 1.42, "RPBE": 1.56, "ωB97M-V on a cluster": 1.71}], "agreement": {"margin": 0.03, "all methods but RPBE and ωB97M-V on a cluster": {"on_each_member's_sign": {"agree": 3, "disagree": 0}, "on_each_pair's_order": {"agree": 2, "disagree": 0, "too_close_to_tell": 1}}, "all methods": {"on_each_member's_sign": {"agree": 3, "disagree": 0}, "on_each_pair's_order": {"agree": 2, "disagree": 1}}, "HSE06-D3(BJ) against r²SCAN+rVV10": {"on_each_member's_sign": {"agree": 3, "disagree": 0}, "on_each_pair's_order": {"agree": 2, "disagree": 0, "too_close_to_tell": 1}, "mean_difference": 0.177, "mean_absolute_difference_as_percent_of_the_mean_size": 11.3, "mean_absolute_difference_in_changes_between_members_as_percent_of_their_mean_size": 110.0}, "rev-vdW-DF2 against r²SCAN+rVV10": {"on_each_member's_sign": {"agree": 3, "disagree": 0}, "on_each_pair's_order": {"agree": 2, "disagree": 0, "too_close_to_tell": 1}, "mean_difference": -0.0567, "mean_absolute_difference_as_percent_of_the_mean_size": 3.6, "mean_absolute_difference_in_changes_between_members_as_percent_of_their_mean_size": 50.0}, "RPBE against r²SCAN+rVV10": {"on_each_member's_sign": {"agree": 3, "disagree": 0}, "on_each_pair's_order": {"agree": 2, "disagree": 0, "too_close_to_tell": 1}, "mean_difference": 0.157, "mean_absolute_difference_as_percent_of_the_mean_size": 10.0, "mean_absolute_difference_in_changes_between_members_as_percent_of_their_mean_size": 200.0}, "ωB97M-V on a cluster against r²SCAN+rVV10": {"on_each_member's_sign": {"agree": 3, "disagree": 0}, "on_each_pair's_order": {"agree": 2, "disagree": 0, "too_close_to_tell": 1}, "mean_difference": 0.333, "mean_absolute_difference_as_percent_of_the_mean_size": 21.3, "mean_absolute_difference_in_changes_between_members_as_percent_of_their_mean_size": 230.0}}}, {"quantity": "the largest rise on the whole way from the reactants to the products, any desorption included, in eV", "methods_and_checks": [{"for": ["F₂"], "about": "Plane-wave PAW DFT on slabs in VASP 6.6.1, with no zero-point terms. A learned potential proposed the structures, r²SCAN+rVV10 converged them, and any other method is a single point on those. Where 17 saddles from the same search were set against experiments, mostly for small molecules on silicon and metals, r²SCAN+rVV10's energy from the gas was off by 0.38 eV on average (70% of their mean size), and too low in 16. Against seven measured activation energies of eliminations from silanes, halodisilanes and germanes in the gas, r²SCAN+rVV10 with zero-point terms was off by 0.18 eV on average (8%), and missed our mark on the changes between like reactions (0.28 eV off, or about 100% of their mean size). On those molecules ωB97M-V (7%) and CCSD(T) (5%) met our marks. The highest step of one atom's removal didn't predict the measured activation energies of eight whole etches of Si and SiO₂, and missed our mark. Three of those, all by halogens or their atoms, had a stage for which no path to a stable product was found, and the other five were off by 0.8 eV on average (about 80%). These checks, and any counts of repeated searches, are from calculations in our DFT code, another code. The quickest 26 of 28 steps that were searched afresh in both codes had the same sort of outcome, though in one a search found only a part of the path. Their r²SCAN+rVV10 barriers and other energies differed by a mean 0.018 eV (under 2%), and by at most 0.05 eV but for two reaction energies (0.13 and 0.28 eV), whose searches probably found different products. The other 2 weren't compared. RPBE has no dispersion term, so can put a state that dispersion binds, as it does a large adsorbed molecule, far too high. The methods' agreement is therefore also counted without it."}, {"for": ["HCl", "HF", "H₂O"], "about": "Plane-wave PAW DFT on slabs in VASP 6.6.1, with no zero-point terms. A learned potential proposed the structures, r²SCAN+rVV10 converged them, and any other method is a single point on those. Where 17 saddles from the same search were set against experiments, mostly for small molecules on silicon and metals, r²SCAN+rVV10's energy from the gas was off by 0.38 eV on average (70% of their mean size), and too low in 16. Against seven measured activation energies of eliminations from silanes, halodisilanes and germanes in the gas, r²SCAN+rVV10 with zero-point terms was off by 0.18 eV on average (8%), and missed our mark on the changes between like reactions (0.28 eV off, or about 100% of their mean size). On those molecules ωB97M-V (7%) and CCSD(T) (5%) met our marks. The highest step of one atom's removal didn't predict the measured activation energies of eight whole etches of Si and SiO₂, and missed our mark. Three of those, all by halogens or their atoms, had a stage for which no path to a stable product was found, and the other five were off by 0.8 eV on average (about 80%). These checks, and any counts of repeated searches, are from calculations in our DFT code, another code. The quickest 26 of 28 steps that were searched afresh in both codes had the same sort of outcome, though in one a search found only a part of the path. Their r²SCAN+rVV10 barriers and other energies differed by a mean 0.018 eV (under 2%), and by at most 0.05 eV but for two reaction energies (0.13 and 0.28 eV), whose searches probably found different products. The other 2 weren't compared. RPBE has no dispersion term, so can put a state that dispersion binds, as it does a large adsorbed molecule, far too high. The methods' agreement is therefore also counted without it. A value “on a cluster” is a hybrid's on the slab, corrected to the named method on a cluster that is cut from it, and so isn't independent of that hybrid's."}], "members": [{"member": "F₂", "note": "No path was found. A search for the etchant's first reaction there has a record of its own. In its product one of the etchant's halogens bridges two atoms."}, {"member": "HCl", "r²SCAN+rVV10": 1.6, "HSE06-D3(BJ)": 1.78, "rev-vdW-DF2": 1.54, "RPBE": 1.86, "ωB97M-V on a cluster": 2.04}, {"member": "HF", "r²SCAN+rVV10": 1.6, "HSE06-D3(BJ)": 1.83, "rev-vdW-DF2": 1.57, "RPBE": 1.75, "ωB97M-V on a cluster": 1.95}, {"member": "H₂O", "r²SCAN+rVV10": 1.5, "HSE06-D3(BJ)": 1.62, "rev-vdW-DF2": 1.42, "RPBE": 1.56, "ωB97M-V on a cluster": 1.71}], "agreement": {"margin": 0.03, "all methods but RPBE and ωB97M-V on a cluster": {"on_each_member's_sign": {"agree": 3, "disagree": 0}, "on_each_pair's_order": {"agree": 2, "disagree": 0, "too_close_to_tell": 1}}, "all methods": {"on_each_member's_sign": {"agree": 3, "disagree": 0}, "on_each_pair's_order": {"agree": 2, "disagree": 1}}, "HSE06-D3(BJ) against r²SCAN+rVV10": {"on_each_member's_sign": {"agree": 3, "disagree": 0}, "on_each_pair's_order": {"agree": 2, "disagree": 0, "too_close_to_tell": 1}, "mean_difference": 0.177, "mean_absolute_difference_as_percent_of_the_mean_size": 11.3, "mean_absolute_difference_in_changes_between_members_as_percent_of_their_mean_size": 110.0}, "rev-vdW-DF2 against r²SCAN+rVV10": {"on_each_member's_sign": {"agree": 3, "disagree": 0}, "on_each_pair's_order": {"agree": 2, "disagree": 0, "too_close_to_tell": 1}, "mean_difference": -0.0567, "mean_absolute_difference_as_percent_of_the_mean_size": 3.6, "mean_absolute_difference_in_changes_between_members_as_percent_of_their_mean_size": 50.0}, "RPBE against r²SCAN+rVV10": {"on_each_member's_sign": {"agree": 3, "disagree": 0}, "on_each_pair's_order": {"agree": 2, "disagree": 0, "too_close_to_tell": 1}, "mean_difference": 0.157, "mean_absolute_difference_as_percent_of_the_mean_size": 10.0, "mean_absolute_difference_in_changes_between_members_as_percent_of_their_mean_size": 200.0}, "ωB97M-V on a cluster against r²SCAN+rVV10": {"on_each_member's_sign": {"agree": 3, "disagree": 0}, "on_each_pair's_order": {"agree": 2, "disagree": 0, "too_close_to_tell": 1}, "mean_difference": 0.333, "mean_absolute_difference_as_percent_of_the_mean_size": 21.3, "mean_absolute_difference_in_changes_between_members_as_percent_of_their_mean_size": 230.0}}}, {"quantity": "the saddle's energy from the gas, in eV", "methods_and_checks": [{"for": ["F₂"], "about": "Plane-wave PAW DFT on slabs in VASP 6.6.1, with no zero-point terms. A learned potential proposed the structures, r²SCAN+rVV10 converged them, and any other method is a single point on those. Where 17 saddles from the same search were set against experiments, mostly for small molecules on silicon and metals, r²SCAN+rVV10's energy from the gas was off by 0.38 eV on average (70% of their mean size), and too low in 16. Against seven measured activation energies of eliminations from silanes, halodisilanes and germanes in the gas, r²SCAN+rVV10 with zero-point terms was off by 0.18 eV on average (8%), and missed our mark on the changes between like reactions (0.28 eV off, or about 100% of their mean size). On those molecules ωB97M-V (7%) and CCSD(T) (5%) met our marks. The highest step of one atom's removal didn't predict the measured activation energies of eight whole etches of Si and SiO₂, and missed our mark. Three of those, all by halogens or their atoms, had a stage for which no path to a stable product was found, and the other five were off by 0.8 eV on average (about 80%). These checks, and any counts of repeated searches, are from calculations in our DFT code, another code. The quickest 26 of 28 steps that were searched afresh in both codes had the same sort of outcome, though in one a search found only a part of the path. Their r²SCAN+rVV10 barriers and other energies differed by a mean 0.018 eV (under 2%), and by at most 0.05 eV but for two reaction energies (0.13 and 0.28 eV), whose searches probably found different products. The other 2 weren't compared. RPBE has no dispersion term, so can put a state that dispersion binds, as it does a large adsorbed molecule, far too high. The methods' agreement is therefore also counted without it."}, {"for": ["HCl", "HF", "H₂O"], "about": "Plane-wave PAW DFT on slabs in VASP 6.6.1, with no zero-point terms. A learned potential proposed the structures, r²SCAN+rVV10 converged them, and any other method is a single point on those. Where 17 saddles from the same search were set against experiments, mostly for small molecules on silicon and metals, r²SCAN+rVV10's energy from the gas was off by 0.38 eV on average (70% of their mean size), and too low in 16. Against seven measured activation energies of eliminations from silanes, halodisilanes and germanes in the gas, r²SCAN+rVV10 with zero-point terms was off by 0.18 eV on average (8%), and missed our mark on the changes between like reactions (0.28 eV off, or about 100% of their mean size). On those molecules ωB97M-V (7%) and CCSD(T) (5%) met our marks. The highest step of one atom's removal didn't predict the measured activation energies of eight whole etches of Si and SiO₂, and missed our mark. Three of those, all by halogens or their atoms, had a stage for which no path to a stable product was found, and the other five were off by 0.8 eV on average (about 80%). These checks, and any counts of repeated searches, are from calculations in our DFT code, another code. The quickest 26 of 28 steps that were searched afresh in both codes had the same sort of outcome, though in one a search found only a part of the path. Their r²SCAN+rVV10 barriers and other energies differed by a mean 0.018 eV (under 2%), and by at most 0.05 eV but for two reaction energies (0.13 and 0.28 eV), whose searches probably found different products. The other 2 weren't compared. RPBE has no dispersion term, so can put a state that dispersion binds, as it does a large adsorbed molecule, far too high. The methods' agreement is therefore also counted without it. A value “on a cluster” is a hybrid's on the slab, corrected to the named method on a cluster that is cut from it, and so isn't independent of that hybrid's."}], "members": [{"member": "F₂", "note": "No path was found. A search for the etchant's first reaction there has a record of its own. In its product one of the etchant's halogens bridges two atoms."}, {"member": "HCl", "r²SCAN+rVV10": 1.28, "HSE06-D3(BJ)": 1.46, "rev-vdW-DF2": 1.23, "RPBE": 1.81, "ωB97M-V on a cluster": 1.75}, {"member": "HF", "r²SCAN+rVV10": 1.16, "HSE06-D3(BJ)": 1.45, "rev-vdW-DF2": 1.18, "RPBE": 1.58, "ωB97M-V on a cluster": 1.55}, {"member": "H₂O", "r²SCAN+rVV10": 1.14, "HSE06-D3(BJ)": 1.32, "rev-vdW-DF2": 1.12, "RPBE": 1.56, "ωB97M-V on a cluster": 1.38}], "agreement": {"margin": 0.03, "all methods but RPBE and ωB97M-V on a cluster": {"on_each_member's_sign": {"agree": 3, "disagree": 0}, "on_each_pair's_order": {"agree": 1, "disagree": 0, "too_close_to_tell": 2}}, "all methods": {"on_each_member's_sign": {"agree": 3, "disagree": 0}, "on_each_pair's_order": {"agree": 1, "disagree": 0, "too_close_to_tell": 2}}, "HSE06-D3(BJ) against r²SCAN+rVV10": {"on_each_member's_sign": {"agree": 3, "disagree": 0}, "on_each_pair's_order": {"agree": 1, "disagree": 0, "too_close_to_tell": 2}, "mean_difference": 0.217, "mean_absolute_difference_as_percent_of_the_mean_size": 18.2, "mean_absolute_difference_in_changes_between_members_as_percent_of_their_mean_size": 78.6}, "rev-vdW-DF2 against r²SCAN+rVV10": {"on_each_member's_sign": {"agree": 3, "disagree": 0}, "on_each_pair's_order": {"agree": 2, "disagree": 0, "too_close_to_tell": 1}, "mean_difference": -0.0167, "mean_absolute_difference_as_percent_of_the_mean_size": 2.5, "mean_absolute_difference_in_changes_between_members_as_percent_of_their_mean_size": 50.0}, "RPBE against r²SCAN+rVV10": {"on_each_member's_sign": {"agree": 3, "disagree": 0}, "on_each_pair's_order": {"agree": 2, "disagree": 0, "too_close_to_tell": 1}, "mean_difference": 0.457, "mean_absolute_difference_as_percent_of_the_mean_size": 38.3, "mean_absolute_difference_in_changes_between_members_as_percent_of_their_mean_size": 78.6}, "ωB97M-V on a cluster against r²SCAN+rVV10": {"on_each_member's_sign": {"agree": 3, "disagree": 0}, "on_each_pair's_order": {"agree": 2, "disagree": 0, "too_close_to_tell": 1}, "mean_difference": 0.367, "mean_absolute_difference_as_percent_of_the_mean_size": 30.7, "mean_absolute_difference_in_changes_between_members_as_percent_of_their_mean_size": 164.3}}}, {"quantity": "the reaction energy, in eV", "methods_and_checks": [{"for": ["F₂"], "about": "Plane-wave PAW DFT on slabs in VASP 6.6.1, with no zero-point terms. A learned potential proposed the structures, r²SCAN+rVV10 converged them, and any other method is a single point on those. Where 17 saddles from the same search were set against experiments, mostly for small molecules on silicon and metals, r²SCAN+rVV10's energy from the gas was off by 0.38 eV on average (70% of their mean size), and too low in 16. Against seven measured activation energies of eliminations from silanes, halodisilanes and germanes in the gas, r²SCAN+rVV10 with zero-point terms was off by 0.18 eV on average (8%), and missed our mark on the changes between like reactions (0.28 eV off, or about 100% of their mean size). On those molecules ωB97M-V (7%) and CCSD(T) (5%) met our marks. The highest step of one atom's removal didn't predict the measured activation energies of eight whole etches of Si and SiO₂, and missed our mark. Three of those, all by halogens or their atoms, had a stage for which no path to a stable product was found, and the other five were off by 0.8 eV on average (about 80%). These checks, and any counts of repeated searches, are from calculations in our DFT code, another code. The quickest 26 of 28 steps that were searched afresh in both codes had the same sort of outcome, though in one a search found only a part of the path. Their r²SCAN+rVV10 barriers and other energies differed by a mean 0.018 eV (under 2%), and by at most 0.05 eV but for two reaction energies (0.13 and 0.28 eV), whose searches probably found different products. The other 2 weren't compared. RPBE has no dispersion term, so can put a state that dispersion binds, as it does a large adsorbed molecule, far too high. The methods' agreement is therefore also counted without it."}, {"for": ["HCl", "HF", "H₂O"], "about": "Plane-wave PAW DFT on slabs in VASP 6.6.1, with no zero-point terms. A learned potential proposed the structures, r²SCAN+rVV10 converged them, and any other method is a single point on those. Where 17 saddles from the same search were set against experiments, mostly for small molecules on silicon and metals, r²SCAN+rVV10's energy from the gas was off by 0.38 eV on average (70% of their mean size), and too low in 16. Against seven measured activation energies of eliminations from silanes, halodisilanes and germanes in the gas, r²SCAN+rVV10 with zero-point terms was off by 0.18 eV on average (8%), and missed our mark on the changes between like reactions (0.28 eV off, or about 100% of their mean size). On those molecules ωB97M-V (7%) and CCSD(T) (5%) met our marks. The highest step of one atom's removal didn't predict the measured activation energies of eight whole etches of Si and SiO₂, and missed our mark. Three of those, all by halogens or their atoms, had a stage for which no path to a stable product was found, and the other five were off by 0.8 eV on average (about 80%). These checks, and any counts of repeated searches, are from calculations in our DFT code, another code. The quickest 26 of 28 steps that were searched afresh in both codes had the same sort of outcome, though in one a search found only a part of the path. Their r²SCAN+rVV10 barriers and other energies differed by a mean 0.018 eV (under 2%), and by at most 0.05 eV but for two reaction energies (0.13 and 0.28 eV), whose searches probably found different products. The other 2 weren't compared. RPBE has no dispersion term, so can put a state that dispersion binds, as it does a large adsorbed molecule, far too high. The methods' agreement is therefore also counted without it. A value “on a cluster” is a hybrid's on the slab, corrected to the named method on a cluster that is cut from it, and so isn't independent of that hybrid's."}], "members": [{"member": "F₂", "note": "Its own record lists a doubt. A search for the etchant's first reaction there has a record of its own. It's to the lowest product found. In the lowest product one of the etchant's atoms bridges two others.", "r²SCAN+rVV10": -6.01, "HSE06-D3(BJ)": -5.76, "rev-vdW-DF2": -5.63, "RPBE": -5.11}, {"member": "HCl", "r²SCAN+rVV10": -0.18, "HSE06-D3(BJ)": -0.14, "rev-vdW-DF2": -0.11, "RPBE": 0.29, "ωB97M-V on a cluster": -0.23}, {"member": "HF", "r²SCAN+rVV10": -0.1, "HSE06-D3(BJ)": 0.05, "rev-vdW-DF2": 0.02, "RPBE": 0.26, "ωB97M-V on a cluster": -0.09}, {"member": "H₂O", "r²SCAN+rVV10": 0.17, "HSE06-D3(BJ)": 0.29, "rev-vdW-DF2": 0.26, "RPBE": 0.61, "ωB97M-V on a cluster": 0.15}], "agreement": {"margin": 0.03, "all methods but RPBE and ωB97M-V on a cluster": {"on_each_member's_sign": {"agree": 3, "disagree": 1}, "on_each_pair's_order": {"agree": 6, "disagree": 0}}, "all methods": {"on_each_member's_sign": {"agree": 2, "disagree": 2}, "on_each_pair's_order": {"agree": 5, "disagree": 0, "too_close_to_tell": 1}}, "HSE06-D3(BJ) against r²SCAN+rVV10": {"on_each_member's_sign": {"agree": 3, "disagree": 1}, "on_each_pair's_order": {"agree": 6, "disagree": 0}, "mean_difference": 0.14, "mean_absolute_difference_as_percent_of_the_mean_size": 8.7, "mean_absolute_difference_in_changes_between_members_as_percent_of_their_mean_size": 3.5}, "rev-vdW-DF2 against r²SCAN+rVV10": {"on_each_member's_sign": {"agree": 3, "disagree": 0, "too_close_to_tell": 1}, "on_each_pair's_order": {"agree": 6, "disagree": 0}, "mean_difference": 0.165, "mean_absolute_difference_as_percent_of_the_mean_size": 10.2, "mean_absolute_difference_in_changes_between_members_as_percent_of_their_mean_size": 5.2}, "RPBE against r²SCAN+rVV10": {"on_each_member's_sign": {"agree": 2, "disagree": 2}, "on_each_pair's_order": {"agree": 5, "disagree": 0, "too_close_to_tell": 1}, "mean_difference": 0.542, "mean_absolute_difference_as_percent_of_the_mean_size": 33.6, "mean_absolute_difference_in_changes_between_members_as_percent_of_their_mean_size": 8.9}, "ωB97M-V on a cluster against r²SCAN+rVV10": {"on_each_member's_sign": {"agree": 3, "disagree": 0}, "on_each_pair's_order": {"agree": 3, "disagree": 0}, "mean_difference": -0.02, "mean_absolute_difference_as_percent_of_the_mean_size": 17.8, "mean_absolute_difference_in_changes_between_members_as_percent_of_their_mean_size": 17.1}}}, {"quantity": "the adsorption energy, in eV", "methods_and_checks": ["Plane-wave PAW DFT on slabs in VASP 6.6.1, with no zero-point terms. A learned potential proposed the structures, r²SCAN+rVV10 converged them, and any other method is a single point on those. Where 17 saddles from the same search were set against experiments, mostly for small molecules on silicon and metals, r²SCAN+rVV10's energy from the gas was off by 0.38 eV on average (70% of their mean size), and too low in 16. Against seven measured activation energies of eliminations from silanes, halodisilanes and germanes in the gas, r²SCAN+rVV10 with zero-point terms was off by 0.18 eV on average (8%), and missed our mark on the changes between like reactions (0.28 eV off, or about 100% of their mean size). On those molecules ωB97M-V (7%) and CCSD(T) (5%) met our marks. The highest step of one atom's removal didn't predict the measured activation energies of eight whole etches of Si and SiO₂, and missed our mark. Three of those, all by halogens or their atoms, had a stage for which no path to a stable product was found, and the other five were off by 0.8 eV on average (about 80%). These checks, and any counts of repeated searches, are from calculations in our DFT code, another code. The quickest 26 of 28 steps that were searched afresh in both codes had the same sort of outcome, though in one a search found only a part of the path. Their r²SCAN+rVV10 barriers and other energies differed by a mean 0.018 eV (under 2%), and by at most 0.05 eV but for two reaction energies (0.13 and 0.28 eV), whose searches probably found different products. The other 2 weren't compared. RPBE has no dispersion term, so can put a state that dispersion binds, as it does a large adsorbed molecule, far too high. The methods' agreement is therefore also counted without it. A value “on a cluster” is a hybrid's on the slab, corrected to the named method on a cluster that is cut from it, and so isn't independent of that hybrid's."], "members": [{"member": "HCl", "r²SCAN+rVV10": -0.32, "HSE06-D3(BJ)": -0.32, "rev-vdW-DF2": -0.3, "RPBE": -0.05, "ωB97M-V on a cluster": -0.29}, {"member": "HF", "r²SCAN+rVV10": -0.44, "HSE06-D3(BJ)": -0.38, "rev-vdW-DF2": -0.39, "RPBE": -0.17, "ωB97M-V on a cluster": -0.4}, {"member": "H₂O", "r²SCAN+rVV10": -0.36, "HSE06-D3(BJ)": -0.3, "rev-vdW-DF2": -0.3, "RPBE": -0.01, "ωB97M-V on a cluster": -0.33}], "agreement": {"margin": 0.03, "all methods but RPBE and ωB97M-V on a cluster": {"on_each_member's_sign": {"agree": 3, "disagree": 0}, "on_each_pair's_order": {"agree": 2, "disagree": 0, "too_close_to_tell": 1}}, "all methods": {"on_each_member's_sign": {"agree": 2, "disagree": 0, "too_close_to_tell": 1}, "on_each_pair's_order": {"agree": 2, "disagree": 1}}, "HSE06-D3(BJ) against r²SCAN+rVV10": {"on_each_member's_sign": {"agree": 3, "disagree": 0}, "on_each_pair's_order": {"agree": 2, "disagree": 0, "too_close_to_tell": 1}, "mean_difference": 0.04, "mean_absolute_difference_as_percent_of_the_mean_size": 10.7, "mean_absolute_difference_in_changes_between_members_as_percent_of_their_mean_size": 50.0}, "rev-vdW-DF2 against r²SCAN+rVV10": {"on_each_member's_sign": {"agree": 3, "disagree": 0}, "on_each_pair's_order": {"agree": 2, "disagree": 0, "too_close_to_tell": 1}, "mean_difference": 0.0433, "mean_absolute_difference_as_percent_of_the_mean_size": 11.6, "mean_absolute_difference_in_changes_between_members_as_percent_of_their_mean_size": 33.3}, "RPBE against r²SCAN+rVV10": {"on_each_member's_sign": {"agree": 2, "disagree": 0, "too_close_to_tell": 1}, "on_each_pair's_order": {"agree": 2, "disagree": 1}, "mean_difference": 0.297, "mean_absolute_difference_as_percent_of_the_mean_size": 79.5, "mean_absolute_difference_in_changes_between_members_as_percent_of_their_mean_size": 66.7}, "ωB97M-V on a cluster against r²SCAN+rVV10": {"on_each_member's_sign": {"agree": 3, "disagree": 0}, "on_each_pair's_order": {"agree": 3, "disagree": 0}, "mean_difference": 0.0333, "mean_absolute_difference_as_percent_of_the_mean_size": 8.9, "mean_absolute_difference_in_changes_between_members_as_percent_of_their_mean_size": 8.3}}}]}